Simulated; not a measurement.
{"formula": "AgAl5Te8", "space_group": "F-43m", "property": "refractive index and optical absorption", "method": {"name": "r²SCAN+rVV10 by independent particles, moved to HSE06's gap, without excitons, local fields, phonons or spin–orbit coupling", "program": "dft", "known_error": "In our tests on 54 crystals with direct gaps over 1.2 eV, it missed the refractive index measured below the gap by 3% on average, while Abbe numbers were about a quarter too high, and absorption near the edge was often only half the measured."}, "notes": ["The onsets share the error of HSE06's gap. In our tests on 80 compounds of Cu or Ag, HSE06 missed the measured gap by 0.35 eV on average, and was usually too narrow.", "The remaining notes are on the crystal's structure and ground state.", "r²SCAN+rVV10 puts Cu's and Ag's filled d levels too high, so such a compound's gap is typically 0.6 to 1.1 eV too narrow, and can close."], "caution": "Some of these results are doubtful; see the notes after them.", "values": {"refractive_index_at_long_wavelengths": 3.2, "electronic_permittivity": 10.3, "refractive_index_at_589_nm": 3.46, "abbe_number": null, "onset_of_direct_absorption_at_1_per_μm_eV": 0.97, "onset_above_band_gap_eV": 0.33, "onset_of_direct_absorption_at_10_per_μm_eV": 2.37, "direct_absorption_at_589_nm_per_μm": 8.1, "efficiency_of_an_ideal_solar_cell_0.5_μm_thick_by_direct_absorption_percent": 15.9}, "structure": {"cell": {"a": 11.607}, "sites": [["Ag", "4a", 0, 0, 0], ["Al", "4c", 0.25, 0.25, 0.25], ["Al", "16e", 0.6318, 0.6318, 0.6318], ["Te", "16e", 0.3837, 0.3837, 0.3837], ["Te", "16e", 0.8661, 0.8661, 0.8661]], "relaxed_in": "r²SCAN+rVV10", "starting_structure": "a calculated one from the Alexandria database"}, "ground_state": {"method": "r²SCAN+rVV10", "program": "dft", "energy_above_hull_meV_per_atom": 68, "magnetic_order": "none"}, "notes_on_the_results": {"notes": ["Every transition is moved up by 0.21 eV, which makes the least direct gap 0.81 eV, as in HSE06. The band gap in HSE06 is 0.63 eV, and without phonons nothing is absorbed between the two.", "The transition across r²SCAN+rVV10's least direct gap, at Γ, is allowed: its Kane energy 2|p|²/m is 2.47 eV, as a mean over polarisations. That is summed over the 3 transitions within about 0.03 eV of the lowest.", "Up to 8 eV, the mean ε₂, smoothed by 0.1 eV, has peaks of 17 at 4.0 eV and 20 at 4.9 eV.", "Light of 589 nm lies above the direct gap, so the index there is the real part of a complex one, which we haven't tested and which can change fast with the wavelength. The index rises by 0.1367 from 656 to 486 nm, for an Abbe number of 18.0, which doesn't count, since the crystal absorbs at or near those wavelengths.", "Sunlight (AM1.5G) offers 61.2 mA/cm² above the band gap of 0.63 eV, of which a film 500 nm thick on a mirror, with no reflection at its front, absorbs 48.7 by direct transitions. With only the radiative loss of a perfect absorber with that gap, a film's efficiency would be 15.9%.", "Spin–orbit coupling, which is left out, narrows the least direct gap by 0.21 eV, and may move the onsets by as much. The absorption at 589 nm could then be much stronger. A solar cell's efficiency could be far from this one.", "The remaining notes are on the crystal's structure and ground state.", "Another structure of this formula, one built by analogy with a form of AgIn₅Te₈, in space group C2, lies 66 meV per atom below the crystal."]}, "run_times": {"this_property": ["HSE06 single point, 2 runs (14 atoms, 4×4×4 k-mesh): 50 s each on 16 vCPUs (Intel Xeon).", "r²SCAN+rVV10 single point with independent-particle optics (14 atoms, 5×5×5 k-mesh, 151 bands, k·p interpolation between the k-points): 96 s on 4 vCPUs (Intel Xeon).", "r²SCAN+rVV10 single point with independent-particle optics (14 atoms, 5×5×5 k-mesh, 1 k-point for the optics, 22 empty bands): 59 s on 4 vCPUs (Intel Xeon).", "Together these used 37 vCPU-minutes."]}}